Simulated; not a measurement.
{"formula": "Ba2Te3", "space_group": "P-1", "property": "lattice thermal conductivity", "of": {"temperature_K": 300}, "method": {"name": "the phonons' Boltzmann equation with three-phonon, four-phonon and isotope scattering, and wave-like tunnelling between branches, on forces from r²SCAN+rVV10", "program": "The DFT code, phono3py 4.13 and FourPhonon 1.3, with our own scripts for the force constants", "known_error": "In our test of r²SCAN near 300 K on 7 crystals with such strongly damped phonons, it was typically a factor of 1.4 from the measured value, and mostly too low."}, "notes": ["The conductivity is a mean over directions, for the perfect lattice as it is at 0 K, whether or not that survives to this temperature.", "The force constants were fitted to the forces in 238 randomly displaced supercells, with Born charges found by perturbation theory with r²SCAN.", "The strongest bonds set the cubic forces' share, which says little of a loosely held atom.", "The carriers' medians are weighted by the heat that each mode carries, and that of the free path needn't be the product of the other two. These medians follow whichever modes still carry the heat, so more scattering can raise them.", "Branches are counted from the lowest at each wavevector.", "The phonons' mesh has 2,805 wavevectors, and a listed mode's share of the heat is that of all its equivalent wavevectors together. The modes nearest Γ also stand for the longer waves that the mesh misses, so their shares, and those of the lowest frequencies, depend on the mesh.", "Tunnelling between branches is in the conductivity, and is left out of the shares of the heat and of the medians.", "An element's sites are numbered in the order in which the structure lists them.", "Wavevectors q are in the reciprocal axes of the conventional cell.", "The values leave out spin–orbit coupling.", "The remaining notes are on the crystal's structure and ground state.", "Without spin–orbit coupling, a narrow gap in r²SCAN+rVV10 of a compound of Sb, Te, Hg or Tl can be too wide as well as too narrow."], "caution": "Some of these results are doubtful; see the notes after them.", "values": {"conductivity_W_per_m_K": 1.2, "conductivity_by_axis_W_per_m_K": {"a": 1.2, "b": 1.2, "c": 1.0}, "principal_conductivities_W_per_m_K": [0.79, 1.3, 1.4], "isotopically_pure_conductivity_W_per_m_K": 1.2, "conductivity_in_100_nm_grains_W_per_m_K": 0.91, "conductivity_by_axis_within_one_100_nm_grain_W_per_m_K": {"a": 0.96, "b": 0.97, "c": 0.81}, "frequency_below_which_heat_is_carried_in_100_nm_grains_cm-1": {"50%": 34, "90%": 83}, "percent_of_heat_by_the_lowest_three_branches_in_100_nm_grains": 67, "lattice_thermal_diffusivity_mm2_per_s": 1.2, "isochoric_heat_capacity_MJ_per_m3_K": 0.98, "heat_carriers": {"median_free_path_nm": 13, "median_speed_km_per_s": 1.6, "median_lifetime_ps": 7.0, "percent_of_heat_capacity_that_carries_half_the_heat": 1.9}, "frequency_below_which_heat_is_carried_cm-1": {"50%": 27, "90%": 77}, "percent_of_heat_by_frequency_cm-1": {"0 to 10": 13, "10 to 20": 23, "20 to 30": 18, "30 to 40": 13, "40 to 50": 8, "50 to 60": 5, "60 to 70": 6, "70 to 80": 5, "80 to 90": 3, "90 to 100": 3, "over 100": 3}, "percent_of_heat_by_branch": {"1": 22, "2": 32, "3": 21, "4": 4, "5": 5, "6": 6, "7 to 15": 12}, "modes_that_carry_the_most_heat": [{"branch": 2, "at": "q = (0, 0, 1/11)", "equivalent_wavevectors": 2, "frequency_cm-1": 7, "speed_km_per_s": 1.9, "lifetime_ps": 290, "percent_of_heat": 2.9}, {"branch": 1, "at": "q = (1/17, 0, 0)", "equivalent_wavevectors": 2, "frequency_cm-1": 5, "speed_km_per_s": 1.4, "lifetime_ps": 310, "percent_of_heat": 1.5}, {"branch": 2, "at": "q = (1/17, −1/15, 0)", "equivalent_wavevectors": 2, "frequency_cm-1": 11, "speed_km_per_s": 1.7, "lifetime_ps": 250, "percent_of_heat": 1.4}, {"branch": 3, "at": "q = (0, 1/15, 0)", "equivalent_wavevectors": 2, "frequency_cm-1": 11, "speed_km_per_s": 3.1, "lifetime_ps": 61, "percent_of_heat": 1.4}, {"branch": 3, "at": "q = (1/17, 0, 0)", "equivalent_wavevectors": 2, "frequency_cm-1": 12, "speed_km_per_s": 3.4, "lifetime_ps": 42, "percent_of_heat": 1.1}, {"branch": 2, "at": "q = (1/17, 0, 0)", "equivalent_wavevectors": 2, "frequency_cm-1": 7, "speed_km_per_s": 2.4, "lifetime_ps": 80, "percent_of_heat": 1.0}, {"branch": 3, "at": "q = (1/17, 0, 1/11)", "equivalent_wavevectors": 2, "frequency_cm-1": 16, "speed_km_per_s": 3.1, "lifetime_ps": 44, "percent_of_heat": 1.0}, {"branch": 3, "at": "q = (0, 1/15, 1/11)", "equivalent_wavevectors": 2, "frequency_cm-1": 19, "speed_km_per_s": 3.2, "lifetime_ps": 39, "percent_of_heat": 0.9}], "heat_capacity_weighted_anharmonic_linewidth_percent_of_frequency": 4.9, "cubic_forces_at_classical_thermal_displacements_percent_of_harmonic": 24, "four_phonon_percent_of_heat_carrying_phonons_scattering": 10, "tunnelling_percent_of_conductivity": 11}, "structure": {"cell": {"a": 5.289, "b": 5.881, "c": 7.133, "alpha": 84.03, "beta": 78.66, "gamma": 73.53}, "sites": [["Ba", "2i", 0.3325, 0.2874, 0.2334], ["Te", "1a", 0, 0, 0], ["Te", "2i", 0.3014, 0.3077, 0.7226]], "relaxed_in": "r²SCAN+rVV10", "starting_structure": "a calculated one from the Alexandria database"}, "ground_state": {"method": "r²SCAN+rVV10", "program": "dft", "energy_above_hull_meV_per_atom": 72, "magnetic_order": "none"}, "notes_on_the_results": {"notes": ["The direction of the lowest principal value lies 35° from the normal to a and b.", "The conductivity would be 10% higher without four-phonon scattering, and 1% lower in the relaxation-time approximation.", "Our own correction for the longest sound waves, which phono3py's mesh samples poorly, gives 8% of the conductivity.", "The grains' walls are taken to scatter every phonon. The conductivity in grains includes 0.12 W/(m K) of tunnelling, which was calculated again with the walls' scattering added to the modes' widths. The values by axis within one grain include tunnelling.", "Tunnelling isn't calculated again for the mean values without four-phonon scattering and with one isotope of each element, but is held at 0.12 W/(m K).", "By the fitted force constants, the lowest optical mode at Γ is 43 cm⁻¹, with 53% of its kinetic energy on Ba and 47% on Te (47% on Te2); and the lowest mode of the waves that double the cell, at q = (0, 0, 1/2), is 10 cm⁻¹, with 62% of its kinetic energy on Te (33% on Te2 and 29% on Te1) and 38% on Ba. Under 40 cm⁻¹ the fit can be off by tens of cm⁻¹, and can hide a weak instability. A mode can be low because its atoms are heavy, so these shares needn't show which atom is held most loosely.", "At 300 K its phonons are strongly damped. Heat then also shifts their frequencies, which is left out, and can change the value by a third or more.", "A separate calculation of its harmonic spectrum, by frozen waves, found no imaginary mode at its own wavevectors."]}, "run_times": {"this_property": ["Drawing of randomly displaced supercells: 2 s on 4 vCPUs (Intel Xeon).", "r²SCAN+rVV10 single point, 242 runs: from 9 s (20 atoms, 18 k-points) to 57 s (30 atoms, 20 k-points) on 16 vCPUs (Intel Xeon), summing to 1.8 h.", "r²SCAN DFPT permittivity and Born charges with their ground state (5 atoms, 120 k-points, 175-point k-mesh for the density and further k-points of its own for the field's response): 2.6 min on 16 vCPUs (Intel Xeon).", "phono3py and FourPhonon, phonon Boltzmann transport with three-phonon scattering and randomly sampled four-phonon processes, after a fit of force constants to given forces (5 atoms, 2,805 three-phonon q-points): 11 min on 16 vCPUs (Intel Xeon).", "Together these used 33 vCPU-hours."]}}